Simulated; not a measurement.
{"material": "amorphous Zr₄₂Hf₂₄Al₁₈Ta₁₆ oxide", "family": "amorphous high-κ oxides", "design": {"base": "Zr", "second": "Al", "second_percent": 18, "third": "Ta", "third_percent": 16, "fourth": "Hf", "fourth_percent": 24, "nitrogen": 0}, "nominal_atomic_percent": {"Al": 6.02, "Hf": 8.03, "O": 66.56, "Ta": 5.35, "Zr": 14.05}, "method": "One cell of this glass, which learned potentials quenched from the melt and DFT then relaxed. One cell's values scatter about the glass's. Springs kept the hot anions from pairing. So fast a quench leaves more disorder than a real glass has, and the composition may really crystallise or unmix. VASP then calculated the cells in r²SCAN+rVV10 at one k-point, without spin. A cell counts as relaxed if no force is over 0.15 eV/Å. A learned potential proposes how the ions follow a strain or a field, and directions in which it slides are pinned. That can leave one cell's modulus a fifth too high. The moduli are Voigt's averages, an upper bound. Neighbours are counted within 1.32 times the cation's usual distance to its three nearest anions, and their means are over the cations. The mean bond length averages each kind of bond's median. The formation energy is from the elements' crystals and molecules, whose runs had their own cutoff and k-meshes, with no correction. The electrons' responses are plain r²SCAN's. The spectrum is of independent electrons on a finer mesh, with the empty bands raised by HSE06's shift. Tauc's line is fitted where α is 30,000 to 200,000 per cm, and no gap is given where it ends well below the cells' lowest transitions. The index is at 633 nm, from ε∞ in a finite field, with that spectrum's dispersion.", "check_against_measurements": {"summary": "Against measurements on dense films and bulk glasses of oxides and oxynitrides, this method's mean error, and its root-mean-square error in a change, were: density 1% low and 5% (45 cases); Young's modulus 18% low and 21% (29 cases); index 1% high and 3% (34 cases); dielectric constant κ 3% low and 37% (76 cases); Tauc gap 13% low and 23% (31 cases, and 1 with no value). Over amorphous materials of all sorts, they were 1% high and 2% for 50 bond lengths, and 1% high and 13% for 53 coordination numbers. No formation energy or thermal conductivity was compared.", "properties": {"density": {"bar": "met", "least_change_taken_as_resolved": "12%"}, "Young's modulus": {"bar": "missed, with an error in a change of 21% (23% among films), against a bar of 11% and 64% for predicting no change", "least_change_taken_as_resolved": "26%"}, "refractive index": {"bar": "missed, with an error in a change of 4.1% among films, against a bar of 3.5% and 19% for predicting no change", "least_change_taken_as_resolved": "7%"}, "dielectric constant κ": {"bar": "missed, with an error in a change of 37% (45% among films), against a bar of 15% and 90% for predicting no change", "least_change_taken_as_resolved": "57%"}, "Tauc gap": {"bar": "missed, with an error in a change of 23%, against a bar of 9% and 39% for predicting no change", "least_change_taken_as_resolved": "26%"}, "mean bond length": {"bar": "missed, with an error in a change of 2.7% among films, against a bar of 2% and 22% for predicting no change", "least_change_taken_as_resolved": "4%"}, "mean coordination number": {"bar": "missed, with an error in a change of 13% (15% among films), against a bar of 10% and 69% for predicting no change", "least_change_taken_as_resolved": "17%"}}}, "known_limit": "In the comparison with measurements, five of nine films with much La or Zr had a calculated κ of 1.6 to 1.8 times the measured one, though two of LaLuO₃ had a third too little. So a rise in κ that comes from adding either may not be real.", "atoms_in_the_cell": {"Al": 5, "Hf": 8, "O": 64, "Ta": 5, "Zr": 14}, "density_g_per_cm3": 6.736, "youngs_modulus_gpa": 116.176, "mean_coordination": 6.25, "mean_bond_length_angstrom": 2.061, "formation_energy_ev_per_atom": -3.496, "bulk_modulus_gpa": 104.724, "shear_modulus_gpa": 44.17, "failures": [], "structure_from_the_learned_potential": {"cubic_cell_side_angstrom": 10.623, "positions_angstrom": {"Al": [[5.125, 1.798, 6.103], [3.033, 10.623, 7.064], [2.206, 2.766, 6.293], [0.068, 7.834, 3.002], [0.656, 0.222, 4.601]], "Hf": [[7.904, 0.214, 5.185], [7.149, 3.878, 5.215], [2.166, 8.424, 5.201], [5.07, 10.319, 2.155], [9.959, 6.185, 5.678], [3.199, 3.859, 10.338], [3.252, 9.958, 9.978], [0.181, 7.365, 10.502]], "O": [[3.491, 7.056, 4.483], [1.019, 4.443, 3.483], [0.862, 0.644, 0.471], [6.435, 8.227, 6.874], [10.236, 0.847, 8.035], [7.426, 3.252, 0.135], [0.939, 6.16, 8.965], [1.877, 10.561, 8.495], [9.272, 7.784, 6.745], [0.76, 6.692, 1.864], [4.656, 9.319, 3.784], [6.626, 5.569, 9.037], [9.623, 8.414, 1.504], [4.82, 3.483, 0.943], [6.048, 0.317, 6.199], [6.259, 6.796, 3.885], [0.861, 1.188, 3.145], [9.083, 4.553, 4.779], [2.106, 3.05, 1.615], [10.061, 9.052, 9.395], [1.659, 2.989, 7.931], [9.305, 5.338, 7.553], [1.373, 7.949, 7.018], [0.88, 4.931, 6.386], [6.878, 9.084, 1.699], [6.878, 3.902, 3.095], [3.115, 10.046, 1.455], [0.804, 2.173, 5.378], [3.945, 1.433, 2.737], [6.818, 1.114, 8.92], [7.165, 8.721, 9.247], [9.705, 3.093, 8.857], [9.208, 7.237, 3.858], [3.13, 1.611, 10.41], [3.511, 5.396, 8.995], [4.314, 0.382, 8.313], [3.355, 4.088, 6.03], [10.014, 5.312, 0.358], [1.997, 8.244, 10.054], [3.781, 9.141, 6.34], [4.314, 8.537, 8.972], [8.65, 1.521, 3.597], [7.46, 6.369, 1.541], [9.804, 10.278, 5.351], [1.567, 10.29, 5.999], [5.187, 10.474, 0.054], [2.519, 5.37, 0.863], [4.269, 6.569, 6.885], [3.408, 1.489, 6.158], [8.661, 0.604, 0.368], [0.999, 9.216, 3.704], [8.807, 6.944, 9.726], [4.714, 3.246, 9.024], [6.267, 1.445, 1.823], [8.325, 2.308, 6.003], [1.108, 3.7, 10.127], [5.994, 3.157, 6.848], [7.279, 9.179, 4.295], [5.732, 2.335, 4.549], [3.97, 4.393, 3.438], [8.233, 10.374, 7.244], [6.809, 5.525, 6.342], [9.911, 3.272, 1.977], [0.949, 6.831, 4.603]], "Ta": [[0.301, 4.533, 8.25], [0.883, 4.689, 1.48], [5.151, 3.127, 2.81], [7.543, 7.696, 2.953], [2.162, 1.184, 1.769]], "Zr": [[5.986, 9.867, 8.054], [0.883, 1.633, 9.373], [8.426, 1.751, 7.933], [8.257, 2.073, 1.597], [10.173, 2.969, 4.023], [5.128, 4.862, 7.69], [7.957, 5.267, 0.04], [2.908, 7.217, 8.351], [2.581, 5.271, 4.629], [5.26, 8.01, 5.227], [5.513, 1.868, 10.26], [8.376, 9.294, 0.113], [10.4, 9.518, 7.387], [7.718, 7.002, 7.944]]}}, "structure_relaxed_by_dft": {"cubic_cell_side_angstrom": 10.554, "positions_angstrom": {"Al": [[5.157, 1.895, 6.199], [3.058, 0.006, 7.058], [2.234, 2.768, 6.326], [0.101, 7.84, 2.991], [0.697, 0.246, 4.544]], "Hf": [[7.884, 0.174, 5.102], [7.122, 3.939, 5.156], [2.39, 8.481, 4.97], [5.017, 10.159, 2.246], [9.982, 6.217, 5.599], [3.115, 3.801, 10.251], [3.177, 9.877, 9.979], [0.15, 7.298, 10.418]], "O": [[3.561, 6.84, 4.606], [0.938, 4.419, 3.485], [0.873, 0.497, 0.472], [6.544, 8.22, 6.737], [10.155, 0.907, 7.893], [7.276, 3.185, 0.11], [0.906, 6.13, 8.865], [1.834, 10.471, 8.416], [9.304, 7.755, 6.727], [0.66, 6.651, 1.831], [4.274, 9.115, 3.844], [6.599, 5.522, 8.955], [9.47, 8.391, 1.525], [4.724, 3.403, 0.922], [6.093, 0.435, 6.172], [6.296, 6.72, 3.802], [0.773, 1.256, 3.114], [9.016, 4.635, 4.708], [2.055, 3.015, 1.618], [9.997, 9.027, 9.321], [1.618, 2.969, 7.938], [9.227, 5.321, 7.429], [1.511, 7.925, 6.87], [0.904, 4.877, 6.323], [6.787, 8.988, 1.609], [6.867, 3.78, 3.008], [3.069, 9.93, 1.523], [0.869, 2.18, 5.355], [3.884, 1.369, 2.809], [6.789, 0.991, 8.904], [7.083, 8.651, 9.152], [9.526, 3.094, 8.78], [9.171, 7.325, 3.888], [3.043, 1.56, 10.385], [3.466, 5.344, 8.937], [4.293, 0.417, 8.373], [3.425, 4.089, 6.097], [9.934, 5.237, 0.278], [1.955, 8.176, 10.002], [3.934, 9.138, 6.391], [4.281, 8.502, 8.972], [8.594, 1.388, 3.532], [7.463, 6.282, 1.516], [9.797, 10.172, 5.278], [1.687, 10.249, 5.877], [5.085, 10.386, 0.186], [2.438, 5.329, 0.834], [4.375, 6.6, 6.952], [3.456, 1.527, 6.242], [8.653, 0.66, 0.345], [1.078, 9.24, 3.569], [8.741, 6.914, 9.66], [4.61, 3.152, 8.908], [6.186, 1.369, 1.917], [8.41, 2.347, 5.799], [1.019, 3.612, 10.088], [6.242, 3.115, 6.958], [7.031, 9.207, 4.132], [5.591, 2.532, 4.64], [3.869, 4.323, 3.396], [8.223, 10.317, 7.153], [6.677, 5.565, 6.235], [9.76, 3.282, 2.009], [1.033, 6.887, 4.486]], "Ta": [[0.252, 4.486, 8.204], [0.819, 4.637, 1.494], [5.081, 3.053, 2.794], [7.552, 7.661, 2.834], [2.124, 1.14, 1.783]], "Zr": [[5.897, 9.76, 7.95], [0.771, 1.577, 9.35], [8.268, 1.768, 7.784], [8.142, 2.069, 1.622], [10.045, 2.929, 4.08], [5.084, 4.819, 7.668], [7.89, 5.16, 10.553], [2.884, 7.189, 8.29], [2.531, 5.182, 4.634], [5.311, 7.801, 5.225], [5.422, 1.785, 10.158], [8.319, 9.294, 0.043], [10.413, 9.483, 7.305], [7.706, 6.968, 7.874]]}}, "run_times": ["melt and quench on the learned potential PET-MAD-S 1.6 (with VASP's single points, to correct its pressure), 6 runs (96 to 102 atoms): 5,895 to 7,070 s each on 4 vCPUs (AMD EPYC).", "r²SCAN+rVV10 relaxation in VASP, 6 runs (96 to 102 atoms): 231 to 1,162 s each on 16 vCPUs (AMD EPYC, Intel Xeon).", "r²SCAN response to a field in VASP, 4 runs (96 to 102 atoms): 1,401 to 2,104 s each on 16 vCPUs (AMD EPYC, Intel Xeon).", "r²SCAN+rVV10 force constants in VASP, 4 runs (96 to 102 atoms): 297 to 579 s each on 16 vCPUs (AMD EPYC, Intel Xeon).", "r²SCAN+rVV10 elastic constants in VASP, 5 runs (96 to 102 atoms): 488 to 1,170 s each on 16 vCPUs (AMD EPYC, Intel Xeon).", "HSE06 levels in VASP, 4 runs (96 to 102 atoms): 140 to 292 s each on 16 vCPUs (AMD EPYC, Intel Xeon).", "r²SCAN optical spectrum in VASP, 4 runs (96 to 102 atoms): 431 to 853 s each on 16 vCPUs (AMD EPYC, Intel Xeon).", "r²SCAN+rVV10 elastic constants in VASP, with no result: 878 s on 16 vCPUs (Intel Xeon)."]}